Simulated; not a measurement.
{"formula": "BiSc2RuO8", "space_group": "Cmmm", "property": "effective masses", "method": {"name": "r²SCAN without spin–orbit coupling or phonons, as the bare bands' conductivity masses, averaged over each edge's carriers at 300 K", "program": "The DFT code and BoltzTraP2 26.3.1", "known_error": "We have no test on magnets or on bands as narrow as its electrons' and holes', whose masses depend strongly on the functional, and whose real carriers often hop as small polarons."}, "notes": ["A carrier's mass is the harmonic mean over directions.", "The distance to the next band is the least at one k-point, among the states within 0.1 eV of the edge.", "Spin–orbit coupling on its heavy atoms can change the masses markedly.", "The moments are held in their order, which a real crystal may have lost at 300 K. Another order, even of nearly the same energy, can halve or double a heavy mass.", "The remaining notes are on the crystal's structure and ground state.", "The magnetic orders were compared without spin–orbit coupling, which is strong on Ru, and can change which is lowest.", "r²SCAN can choose the wrong magnetic order, or give one to a crystal that really has none."], "caution": "Some of these results are doubtful; see the notes after them.", "values": {"electron_mass_mₑ": 4.9, "electron_masses_by_direction_mₑ": {"along a": 3.2, "along b": 3.8, "along c": 24}, "electron_density_of_states_mass_mₑ": 8.8, "effective_density_of_conduction_states_at_300_K_per_cm3": 6.6e+20, "distance_to_the_next_conduction_band_of_its_spin_eV": 0.38, "hole_mass_mₑ": 14, "hole_masses_by_direction_mₑ": {"along a": 9.2, "along c": 16, "along b": 25}, "hole_density_of_states_mass_mₑ": 14, "effective_density_of_valence_states_at_300_K_per_cm3": 1.4e+21, "distance_to_the_next_valence_band_of_its_spin_eV": 0.04}, "structure": {"cell": {"a": 6.676, "b": 6.806, "c": 6.426}, "sites": [["Bi", "2a", 0, 0, 0], ["Sc", "4l", 0, 0.5, 0.2516], ["Ru", "2d", 0, 0, 0.5], ["O", "4g", 0.3123, 0, 0], ["O", "4h", 0.2811, 0, 0.5], ["O", "8n", 0, 0.1908, 0.2702]], "relaxed_in": "r²SCAN", "starting_structure": "a calculated one from the Alexandria database"}, "ground_state": {"method": "r²SCAN", "program": "dft", "energy_above_hull_meV_per_atom": 37, "magnetic_order": "antiferromagnetic"}, "notes_on_the_results": {"notes": ["HSE06 puts a band edge in another valley, so the masses may differ from these.", "The gap of these bands, 0.34 eV, is well under HSE06's, 1.56, but HSE06 can overstate the gaps of such compounds, so either may be the nearer.", "The real crystal may be a metal, without these band edges.", "The magnetic cell is twice as large as the crystal's primitive cell. That folds the bands, so the next band can be the same one, brought from another wavevector.", "The remaining notes are on the crystal's structure and ground state.", "Without a U, the gap in r²SCAN of a compound with moments on an open d shell can be several times too narrow."]}, "run_times": {"this_property": ["r²SCAN single point with band energies, 6 runs (24 atoms, 384 k-points, spin-polarised): from 39 s (bands at 40 k-points) to 1.7 min (bands at 320 k-points) on 16 vCPUs (AMD EPYC), summing to 6.2 min.", "BoltzTraP2, band interpolation and Boltzmann transport (24 atoms, 10 bands, 513 irreducible k-points): 9 s on 4 vCPUs (AMD EPYC).", "Together these used 99 vCPU-minutes."]}}